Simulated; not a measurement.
{"formula": "AgRuF7", "space_group": "P2_1/c", "property": "band gap and magnetic moments under pressure", "method": {"name": "r²SCAN, from cells of slightly less and more volume with the shape and atoms relaxed, at 0 K", "program": "dft", "known_error": "In our tests of r²SCAN on nine mostly stiff crystals without moments, the gap's dE/d ln V was on average 1.0 eV from the measured one and its dE/dP 7 meV per GPa, though a soft crystal's error per GPa can be many times that, and those tests say nothing of a magnet's slopes."}, "notes": ["The remaining notes are on the crystal's structure and ground state.", "r²SCAN can choose the wrong magnetic order, or give one to a crystal that really has none."], "caution": "Some of these results are doubtful; see the notes after them.", "structure": {"cell": {"a": 8.479, "b": 5.48, "c": 12.027, "beta": 112.41}, "sites": [["Ag", "4e", 0.1489, 0.1934, 0.2188], ["Ru", "4e", 0.2839, 0.6981, 0.0587], ["F", "4e", 0.023, 0.6088, 0.7369], ["F", "4e", 0.0485, 0.7491, 0.4988], ["F", "4e", 0.2518, 0.0882, 0.4734], ["F", "4e", 0.2684, 0.5238, 0.193], ["F", "4e", 0.3018, 0.6238, 0.4353], ["F", "4e", 0.313, -0.0092, 0.1519], ["F", "4e", 0.4823, 0.1527, 0.3749]], "relaxed_in": "r²SCAN", "starting_structure": "a calculated one from the Open Quantum Materials Database"}, "values": {"gap_slope_with_pressure_meV_per_GPa": null, "gap_slope_with_log_volume_eV": 0.15, "least_direct_gap_slope_with_log_volume_eV": 0.15, "log_moment_slope_with_log_volume": -0.01, "hydrostatic_bulk_modulus_GPa": null}, "ground_state": {"method": "r²SCAN", "program": "dft", "energy_above_hull_meV_per_atom": 0, "band_gap_eV": 0.85, "magnetic_order": "antiferromagnetic"}, "notes_on_the_results": {"notes": ["With 2% less and more volume (steps of 0.02 in ln V), and the shape and atoms relaxed, in the same magnetic order, the pressure changes by +0.37 and −0.29 GPa, which is a bulk modulus of 16.6 GPa. Each 1% of volume changes a by 0.38%, b by 0.37% and c by 0.16%, and the angles too. Since layers, chains and molecules are too easily squeezed without dispersion forces, that modulus can't be trusted, and nor can a slope per GPa, so neither counts as a result.", "The r²SCAN gap changes by −4 meV when squeezed and by +2 meV when stretched, so dE/d ln V is 0.15 eV and dE/dP is −9.1 meV per GPa.", "The gap stays direct, so the least direct gap has nearly the same slope.", "The integral of the spin density's size, which is 0.40 μB per atom, changes by −0.01% when squeezed and by −0.04% when stretched, so d ln m/d ln V is −0.01.", "A slope of under 1 eV in the volume is within the method's error, so even its sign is unsure.", "The remaining notes are on the crystal's structure and ground state.", "Without a U, the gap in r²SCAN of a compound with moments on an open d shell can be several times too narrow.", "The ground state leaves out spin–orbit coupling, which is strong on Ru, and can change or remove the moments, and with them the order and any gap."]}, "run_times": {"this_property": ["r²SCAN relaxation in a fixed cell, 9 runs (36 atoms, 90 k-points, spin-polarised): from 98 s (1 step) to 6.3 min (7 steps) on 16 vCPUs (Intel Xeon), summing to 41 min.", "r²SCAN single point with band energies, 3 runs (36 atoms, 90 k-points, bands at 34 k-points, spin-polarised): 86 to 89 s each on 16 vCPUs, summing to 4.3 min.", "Together these used 12 vCPU-hours."]}}